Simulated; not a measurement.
{"formula": "Hf2Zr3N4", "space_group": "P-3m1", "property": "optical response and colour of a metal", "method": {"name": "r²SCAN", "program": "dft", "known_error": "In our tests on 21 metals, its reflectance near 633 nm missed the measured one by 4 percentage points in the median, but by 19 to 28 in copper, TiN and AuAl₂, and in an earlier test by 38 in VN."}, "notes": ["The spectrum is that of independent particles, without local fields or spin–orbit coupling. The free electrons' damping isn't calculated, but taken as 0.1 eV. The transitions between bands are smeared by 0.1 eV, and their lifetimes, which would smooth peaks and dips, are left out.", "A reflectance is a flat surface's at normal incidence, and the colour is that of its mirror reflection in daylight. They and ε are means over polarisations. The film is free-standing and has that mean ε, and the sunlight is AM1.5G. The sphere is far smaller than the wavelength, and a value for a range is a mean over photon energy.", "The lowest plasmon is taken as the first energy at which ε₁ rises through zero with an ε₂ under 2, or under 5 if that zero is sharp. The strongest peak of energy loss can lie far higher. Over 8 eV ε₁ often grazes zero, so the plasmon can be many eV wide, and another zero could have counted. Its energy hasn't been tested against measurement."], "structure": {"cell": {"a": 3.23, "c": 13.188}, "sites": [["Hf", "2d", "1/3", "2/3", 0.2012], ["Zr", "1a", 0, 0, 0], ["Zr", "2d", "1/3", "2/3", 0.5996], ["N", "2c", 0, 0, 0.2951], ["N", "2d", "1/3", "2/3", 0.8956]], "relaxed_in": "r²SCAN", "starting_structure": "a calculated one from the Alexandria database"}, "values": {"unscreened_plasma_energy_of_free_electrons_eV": 3.98, "least_unscreened_plasma_energy_over_polarisations_eV": 3.71, "polarisation_of_plasmon_and_onset": "none, as they are those of the mean ε", "lowest_plasmon_eV": 16.28, "interband_onset_eV": null, "reflectance_percent": {"450 nm": 42, "550 nm": 53, "633 nm": 62, "650 nm": 65}, "permittivity_at_633_nm": {"ε1": -7.5, "ε2": 9.2}, "interband_ε2": {"0.5 eV": 93, "0.75 eV": 68, "1 eV": 43, "1.25 eV": 22, "1.5 eV": 17, "2 eV": 8.8, "3 eV": 6.6, "5 eV": 5.6}, "plasmonic_quality_−ε1/ε2_at_633_nm": 0.82, "colour_CIELAB": {"L*": 78, "a*": 2, "b*": 11, "C*": 12}, "sunlight_absorbed_by_an_opaque_piece_percent": 36, "daylight_through_a_10_nm_film_percent": 44, "width_of_hyperbolic_range_eV": 0.0, "absorption_of_a_small_sphere_in_water_um2_per_um3": {"400 to 700 nm": 32, "700 to 1350 nm": 5.0}, "mean_interband_ε2_from_800_to_2500_nm": 46}, "ground_state": {"method": "r²SCAN", "program": "dft", "energy_above_hull_meV_per_atom": 39, "magnetic_order": "none"}, "notes_on_the_results": {"notes": ["The free electrons' plasma energy is 3.98 eV (4.1 across c and 3.7 along c). The mean ε₁ first rises through zero at 3.23 eV, but with an ε₂ of 5.1 that is too damped to count as a plasmon. The lowest zero that is sharp, or has little loss, is the plasmon at 16.28 eV.", "Up to 8 eV, the mean ε₂ of the transitions between bands has a local peak of 7.8 at 5.7 eV. It is already over 1 at 0.3 eV, the lowest energy that is looked at, so no onset is given. A clear window, in which it stays under 1 just above the plasmon, is looked for only where the plasmon lies under 5 eV.", "At 633 nm, by axis, ε is −5.8 + 8.8i across c and −11 + 9.9i along c. Depending on the polarisation, it reflects 58% across c and 70% along c, a contrast of 12 points.", "Between 0.5 and 5 eV, a small sphere of it in water absorbs with its most prominent peak at 3.12 eV, where its cross-section for each volume is 50 μm² per μm³ and ε is −1.4 + 3.5i for the polarisation that absorbs most. The sphere's plasmon needs ε₁ near −3.5 and a small ε₂.", "From 2.75 eV to 3.02 eV, ε₁ is negative for one polarisation and positive for another, and that is the widest of several such stretches. But to count as hyperbolic it has to be larger in size than ε₂ in both, and no such range is 0.05 eV wide. Within that stretch it comes nearest at 2.88 eV, where ε is 0.67 + 7.6i across c and −2.8 + 4.4i along c."]}, "run_times": {"this_property": ["r²SCAN single point with independent-particle optics (9 atoms, 784 k-points, 63 empty bands): 41 min on 4 vCPUs (AMD EPYC)."]}}